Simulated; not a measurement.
{"formula": "CaMnF4", "space_group": "I4/mcm", "property": "dielectric response", "method": {"name": "r²SCAN+U (U = 1.7 eV on Mn) finite displacements for the vibrations and the Born charges, by forces and Berry phases, and HSE06 perturbation theory for the electronic permittivity, at 0 K, in its magnetic order", "program": "dft", "known_error": "In our tests of this method on magnetic insulators in which HSE06 gave a value, most of them with a U, the electronic permittivity was typically 5% from the measured one (12 crystals, whose mean errors reached 10%), and the static one typically 7% (15, many measured at room temperature, whose mean errors reached 21%)."}, "notes": ["Perturbation theory here doesn't take r²SCAN with spin, so the electronic permittivity is HSE06's, on the same structure.", "The indices and the reflectance, at normal incidence, hold well below the gap and above the vibrations, and the polarisability is by Clausius and Mossotti's relation.", "Tensors have x along a and y in the plane of a and b, and a Born tensor is that of the atom at its site's listed position, with a row for each direction of the field.", "The listed frequencies are harmonic, at Γ and transverse, with each degenerate set given once, and a negative one is imaginary. Stability away from Γ wasn't calculated.", "The remaining notes are on the crystal's structure and ground state.", "In our tests on five chlorides and bromides, the gap in r²SCAN with a U was up to 1.5 eV too narrow. We have tested no fluoride, whose gap may be several eV too narrow.", "r²SCAN+U can choose the wrong magnetic order, or give one to a crystal that really has none."], "caution": "The crystal's structure or ground state is in some doubt; see the notes after the results.", "values": {"static_permittivity": null, "electronic_permittivity": 2.25, "ionic_permittivity": null, "refractive_index": 1.5, "principal_refractive_indices": [1.501, 1.502, 1.502], "birefringence": 0.0, "reflectance_below_the_gap": 0.04, "electronic_polarisability_Å3_per_formula_unit": 5.36, "static_permittivity_tensor": null, "electronic_permittivity_tensor": [[2.25, 0, 0], [0, 2.25, 0], [0, 0, 2.25]], "born_charges_e": [{"site": "Ca", "mean": 2.38, "tensor": [[2.35, 0, 0], [0, 2.35, 0], [0, 0, 2.44]]}, {"site": "Mn", "mean": 2.38, "tensor": [[2.39, 0.12, 0], [0.12, 2.39, 0], [0, 0, 2.36]]}, {"site": "F", "mean": -1.19, "tensor": [[-1.18, -0.05, -0.08], [-0.05, -1.18, -0.08], [-0.1, -0.1, -1.2]]}], "infrared_active_frequencies_cm-1": [-93, 30, 206, 255, 290, 317, 321, 374], "permittivity_that_each_adds": null, "other_optical_frequencies_cm-1": [45, 104, 113, 192, 192, 200, 201, 262, 277, 285, 340, 361, 368, 385, 424, 427], "highest_polar_longitudinal_frequency_cm-1": 486}, "structure": {"cell": {"a": 5.343, "c": 10.664}, "sites": [["Ca", "4a", 0, 0, 0.25], ["Mn", "4d", 0, 0.5, 0], ["F", "16l", 0.2206, 0.7206, 0.1231]], "relaxed_in": "r²SCAN+U (U = 1.7 eV on Mn)", "starting_structure": "a calculated one from the Materials Project"}, "ground_state": {"method": "r²SCAN+U", "program": "dft", "energy_above_hull_meV_per_atom": 24, "magnetic_order": "antiferromagnetic"}, "notes_on_the_results": {"notes": ["The static permittivity is too unsure to count as a result. A vibration at Γ is imaginary, at 93i cm⁻¹, so in r²SCAN+U the crystal would distort, unless zero-point motion or heat holds it. The ions' response holds only at a minimum. Moving the atoms along the vibration at 93i cm⁻¹ would lower the space group to I4cm. From the electrons and the real vibrations alone, the static permittivity would be 91.4 in the plane of a and b and 6.03 along c, with a mean of 62.9. That leaves out a polar vibration that came out imaginary or at zero, so a real crystal's value may be far higher for a field along that vibration's dipole.", "The lowest optical vibration's kinetic energy is 87% F and 12% Mn, and the highest one's 100% F.", "The structure's symmetry forbids piezoelectricity.", "For comparison, the crystal was relaxed again and calculated wholly in PBEsol, with a U of 3.9 eV on Mn. Its volume there is 0.5% smaller. Its gap on the k-mesh is then 4.37 eV. That gives a mean electronic permittivity of 2.47 and no firm static one, with the lowest vibration at 89i cm⁻¹. That relaxation, and any run in PBEsol with phonons or Berry phases, count in this record's times, but not in its values.", "The remaining notes are on the crystal's structure and ground state.", "Another structure of this formula, one from Alexandria in space group C2/c, lies 12 meV per atom below the crystal."]}, "run_times": {"this_property": ["r²SCAN+U finite-difference Γ-point phonons with their ground state (12 atoms, 75 k-points, spin-polarised): 60 s on 16 vCPUs (AMD EPYC).", "r²SCAN+U single point with Berry-phase polarisation, 7 runs (12 atoms, 5×5×5 k-mesh, spin-polarised): 11 to 35 s each on 4 vCPUs, summing to 2.6 min.", "r²SCAN+U single point with Berry-phase polarisation, 2 runs (12 atoms, 5×5×5 k-mesh, spin-polarised): 10 s each on 16 vCPUs (AMD EPYC).", "HSE06 single point (12 atoms, 16 k-points, spin-polarised): 11 s on 16 vCPUs (AMD EPYC).", "HSE06 DFPT permittivity and Born charges with their ground state (12 atoms, 16 k-points, further k-points of its own for the field's response, spin-polarised): 2.0 min on 16 vCPUs (AMD EPYC).", "PBEsol+U single point, 2 runs (12 atoms, spin-polarised): 8 s (75 k-points) and 15 s (245 k-points) on 4 vCPUs (AMD EPYC).", "PBEsol+U relaxation (12 atoms, 75 k-points, spin-polarised, 5 steps): 16 s on 4 vCPUs (AMD EPYC).", "PBEsol+U single point with band energies (12 atoms, 245 k-points, bands at 103 k-points, spin-polarised): 11 s on 16 vCPUs (AMD EPYC).", "PBEsol+U single point with band energies (12 atoms, 245 k-points, bands at 33 k-points, spin-polarised): 13 s on 4 vCPUs (AMD EPYC).", "PBEsol+U DFPT Γ-point phonons, permittivity and Born charges with their ground state (12 atoms, 75 k-points, further k-points of its own for the field's response, spin-polarised): 31 s on 16 vCPUs (AMD EPYC).", "Together these used 82 vCPU-minutes."]}}